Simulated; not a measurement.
{"formula": "Rb2ScGaI6", "space_group": "R-3", "property": "relaxed structure and formation energy", "method": {"name": "r²SCAN+rVV10", "program": "our DFT code"}, "notes": ["A learned potential took the relaxation's first steps, and DFT finished it. No distortion of lower symmetry was looked for, except any that an order of spins or orbitals brings, so the crystal may be unstable against one.", "The values with spin–orbit coupling rest on a further run, with no atom moved. All the others leave it out. In our tests on six compounds, our DFT code and VASP differed by 0.01 eV per atom on average in the coupling's effect on the formation energy.", "The hull is built from a list of measured and predicted phases of these elements, in the same method. Most of those were relaxed by a learned potential and then loosely by DFT, which in a few left the potential's cell as it was.", "In our tests the cohesive energies of 22 transition metals missed by 0.4 eV per atom on average, and a compound carries its elements' errors in proportion.", "Our list of phases has no other structure of this formula, so none was compared.", "The gap of a halide in r²SCAN+rVV10 is typically 25 to 35% too narrow, by our tests."], "structure": {"cell": {"a": 8.538, "c": 19.6}, "sites": [["Rb", "6c", 0, 0, 0.251], ["Sc", "3a", 0, 0, 0], ["Ga", "3b", 0, 0, 0.5], ["I", "18f", 0.0235, 0.4384, 0.7503]], "relaxed_in": "r²SCAN+rVV10", "before_relaxation": {"source": "a calculated one from the Open Quantum Materials Database", "space_group": "R-3", "cell": {"a": 8.655, "c": 20.175}, "sites": [["Rb", "6c", 0, 0, 0.2502], ["Sc", "3a", 0, 0, 0], ["Ga", "3b", 0, 0, 0.5], ["I", "18f", 0.0239, 0.4403, 0.7486]]}}, "values": {"formation_energy_eV_per_atom": -1.307, "energy_above_hull_meV_per_atom": 57, "cohesive_energy_eV_per_atom": 3.07, "band_gap_eV": 2.15, "gap_is_direct": true, "least_direct_gap_eV": 2.15, "density_g_per_cm3": 4.22, "volume_Å3_per_atom": 41.25, "magnetic_order": "none", "formation_energy_with_spin_orbit_eV_per_atom": -1.292, "band_gap_with_spin_orbit_eV": 2.06, "least_direct_gap_with_spin_orbit_eV": 2.06, "dimensions_of_bonding": 3, "is_polar": false, "nearest_neighbours_Å": {"Sc–I": 2.89, "Ga–I": 3.16, "Rb–I": 3.65}, "neighbours": {"Rb": "9 I (3 at 3.65, 3 at 4.05 and 3 at 4.23 Å) [3 more I at 4.90 Å]", "Sc": "6 I at 2.89 Å [ScI₆ octahedron]", "Ga": "6 I at 3.16 Å [GaI₆ octahedron, angles 84 to 96°]", "I": "1 Sc at 2.89 Å, 1 Ga at 3.16 Å (Sc–I–Ga 156°) and 3 Rb (1 at 3.65, 1 at 4.05 and 1 at 4.23 Å)"}, "lowest_mixture_of_other_formulas": [{"formula": "Rb3ScI6", "space_group": "P4_2/m", "share_of_atoms": 0.5, "formation_energy_eV_per_atom": -1.623, "structure_is_by_analogy": true}, {"formula": "RbGaI3", "space_group": "P2_1/c", "share_of_atoms": 0.25, "formation_energy_eV_per_atom": -1.062, "structure_is_from": "Alexandria"}, {"formula": "ScI3", "space_group": "R-3", "share_of_atoms": 0.2, "formation_energy_eV_per_atom": -1.437, "structure_is_by_analogy": true}, {"formula": "Ga", "share_of_atoms": 0.05}], "energy_above_that_mixture_meV_per_atom": 57}, "notes_on_the_results": {"notes": ["Through its 6 I, Sc shares corners with 6 Ga. Through its 6 I, Ga shares corners with 6 Sc. That count leaves out Rb.", "The formation energy is relative to bcc Rb, hcp Sc (ferromagnetic in r²SCAN+rVV10, unlike the real metal; the moments lower that metal by about 40 meV per Sc atom), α-Ga and solid I₂.", "No moments survive from a start with parallel spins.", "The band gap is direct, at the zone-boundary point k = (0.5, 0, 0.5). The valence bands are as high at the zone-boundary point k = (0, 0, 1.5), to within 0.01 eV. Here k is in the reciprocal axes of the conventional cell."], "on_the_method": {"known_error": "On compounds with a large volume per atom in our tests, it missed measured formation enthalpies by 0.06 eV per atom and volumes by 1.7% on average. Its competing phases and elements may have used any of our builds. Put on one zero, their energies agreed within 0.13 meV per atom in nine of ten, but about one magnetic run in fifty ended in another state."}}, "run_times": {"relaxation_and_ground_state": ["The learned potential PET-MAD, first guess at the structure, which DFT may not use (10 atoms): 13 s on 4 vCPUs (Intel Xeon).", "Our DFT code, r²SCAN+rVV10 single point, 2 runs (10 atoms): 9 s (16 k-points) and 22 s (3×3×3 k-mesh, spin-polarised) on 4 vCPUs (Intel Xeon).", "Our DFT code, r²SCAN+rVV10 relaxation, 2 runs (10 atoms): 4 s (98 k-points, 2 steps) and 14 s (3×3×3 k-mesh, 7 steps) on 16 vCPUs.", "Our DFT code, r²SCAN+rVV10 single point with band energies, 2 runs (10 atoms, 3×3×3 k-mesh): 5 s (bands at 44 k-points) and 11 s (bands at 36 k-points) on 16 vCPUs.", "Our DFT code, r²SCAN+rVV10+SOC single point with band energies (10 atoms, 16 k-points, bands at 8 k-points): 11 s on 16 vCPUs (Intel Xeon).", "Together these used 15 vCPU-minutes."]}}